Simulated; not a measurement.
{"formula": "Sn3GeTe4", "space_group": "P4/mmm", "property": "surface energy and work function", "of": {"face": "(0 0 1)", "terminations": ["GeTe, with SnTe at 3.05 Å beneath it as cut", "SnTe, with SnTe at 3.19 Å and SnTe at 6.37 Å beneath it as cut"]}, "method": {"name": "r²SCAN+rVV10 on a slab", "program": "dft", "known_error": "In our r²SCAN tests, work functions were 0.2 eV too low on average and up to 0.7 (37 faces of 16 crystals), and five elements' mean surface energies within 21% of measurement; compounds' are untested."}, "notes": ["The surface stress is rough: in our test on one face of a metal, it went from 0.8 to 1.9 N/m with the mesh and the thickness.", "The cut breaks 5.1 Ge–Te (3.01 Å) and 5.1 Sn–Te (3.08 Å) bonds per nm², for the two new faces together.", "The slab's two sides differ, so its energy and stress are their means, and any pair of numbers is in the order of the terminations.", "The slab is bare and stoichiometric. A learned potential (PET-OMat) chose its cut and starting positions, from which r²SCAN+rVV10 relaxed it, with its middle held. A reconstruction may have been missed, and no other thickness was tried.", "The values leave out spin–orbit coupling."], "caution": "Some of these results are doubtful; see the notes after them.", "values": {"mean_surface_energy_J_per_m2": 0.36, "work_function_eV": null, "mean_tensile_surface_stress_averaged_over_directions_N_per_m": -0.3, "outer_atoms_move_out_from_slab_middle_A": [{"Ge": -0.27, "Te": -0.08}, {"Sn": -0.19, "Te": -0.18}]}, "structure": {"cell": {"a": 4.416, "c": 12.463}, "sites": [["Sn", "1a", 0, 0, 0], ["Sn", "2h", 0.5, 0.5, 0.2531], ["Ge", "1b", 0, 0, 0.5], ["Te", "1c", 0.5, 0.5, 0], ["Te", "1d", 0.5, 0.5, 0.5], ["Te", "2g", 0, 0, 0.2581]], "relaxed_in": "r²SCAN+rVV10", "starting_structure": "a calculated one from the Alexandria database", "slab": {"atoms": 8, "thickness_A": 12.5, "surface_cell": {"a": 4.42, "b": 4.42, "gamma": 90.0}}}, "ground_state": {"method": "r²SCAN+rVV10", "program": "dft", "energy_above_hull_meV_per_atom": 31, "magnetic_order": "none"}, "notes_on_the_results": {"notes": ["The crystal has next to no gap, but the slab has one of 0.58 eV, and its Fermi level is taken at the middle of that. So its levels are unreliable, and aren't given as values.", "The atoms of so soft a crystal can stay where the learned potential left them, with forces under the limit, so the outer atoms' moves are unsure.", "Another cut of this face gives 0.34 J/m², as the mean of its two sides.", "Another cut of this face gives 0.41 J/m².", "The remaining notes are on the crystal's structure and ground state.", "The ground state's bands, in r²SCAN+rVV10, touch or overlap only slightly, and that functional can close a real gap."]}, "run_times": {"this_property": ["The learned potential PET-OMat, first guess at the structure, which DFT may not use (8 atoms): 10 s on 4 vCPUs (AMD EPYC).", "The learned potential PET-OMat, screening and relaxations of candidate slabs, 3 runs (at most 112 atoms): from 34 s (1 face) to 3.0 min (14 faces) on 16 vCPUs, summing to 4.2 min.", "r²SCAN+rVV10 relaxation in a fixed cell, 6 runs (cell with vacuum): from 11 s (8 atoms, 81 k-points, 4 steps) to 67 s (24 atoms, 27 k-points, 8 steps) on 16 vCPUs, summing to 3.6 min.", "r²SCAN+rVV10 single point, 2 runs (8 atoms, 169 k-points, cell with vacuum): 24 s each on 4 vCPUs (AMD EPYC).", "r²SCAN+rVV10 single point, 8 runs: from 10 s (8 atoms, 1,014 k-points) to 48 s (24 atoms, 65 k-points, cell with vacuum) on 16 vCPUs (AMD EPYC), summing to 4.0 min.", "r²SCAN+rVV10 single point with band energies, 6 runs (cell with vacuum): from 10 s (8 atoms, 169 k-points, bands at 23 k-points) to 81 s (24 atoms, 65 k-points, bands at 21 k-points) on 16 vCPUs (AMD EPYC), summing to 4.1 min.", "Together these used 4.3 vCPU-hours.", "These runs were for 6 cuts of its faces together."]}}